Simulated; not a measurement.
{"formula": "BiCu3O2(SeO3)2Cl", "space_group": "Pmmn", "property": "the electronic and static permittivities, Born charges and optical vibrations at Γ", "method": {"name": "the dielectric response, starting from the crystal as relaxed in r²SCAN+D3", "program": "our DFT code", "run_in": "r²SCAN+D3, with HSE06's ε∞", "as_run": ["Our DFT code calculated the vibrations at Γ and the Born charges in r²SCAN+D3, from the forces and the Berry phases with atoms moved, for the relaxed crystal, in its magnetic order. Perturbation theory here doesn't take that functional with spin, so the electronic permittivity is HSE06's, on the same structure. In our tests HSE06's electronic permittivity was 5% below the measured one in MnO, and 7 to 25% below PBEsol+U's in four oxides."], "by_quantity": ["birefringence: HSE06, on the structure from r²SCAN+D3, of the electrons alone, at long wavelengths; in size", "electronic permittivity: HSE06, on the structure from r²SCAN+D3", "refractive index: HSE06, on the structure from r²SCAN+D3, of the electrons alone, at long wavelengths"], "in_general": "Perturbation theory gives the electronic permittivity and, except in most magnets, the Born charges. Where it can't take the ground state's functional, another stands in. Harmonic vibrations give the ions' part. Against measurements, r²SCAN's electronic permittivity was typically 5% off (HSE06's 2%), at worst 31% high or 66% low, and the top frequency 3%. Across 120 crystals, r²SCAN's static permittivity was typically 4% off below 20, and 21% above. Our DFT code gives the electrons' response and force constants. A repeat uses VASP. Our own scripts take slopes where runs give only forces or Berry phases, impose symmetry and sum rules, find the modes, and apply Gonze and Lee's formulas."}, "notes": ["Our DFT code calculated the vibrations at Γ and the Born charges in r²SCAN+D3, from the forces and the Berry phases with atoms moved, for the relaxed crystal, in its magnetic order. Perturbation theory here doesn't take that functional with spin, so the electronic permittivity is HSE06's, on the same structure. In our tests HSE06's electronic permittivity was 5% below the measured one in MnO, and 7 to 25% below PBEsol+U's in four oxides."], "caution": "Some of these results are doubtful; see the notes after them.", "structure": {"origin_choice": 2, "cell": {"a": 6.301, "b": 9.626, "c": 7.2}, "sites": [["Bi", "2a", 0.25, 0.25, 0.2473], ["Cu", "2a", 0.25, 0.25, 0.7929], ["Cu", "4c", 0, 0, 0], ["Se", "4e", 0.25, 0.5565, 0.6062], ["Cl", "2b", 0.25, 0.75, 0.145], ["O", "4e", 0.25, 0.1134, 0.9903], ["O", "4e", 0.25, 0.1182, 0.587], ["O", "8g", 0.0394, 0.5825, 0.7526]], "relaxed_in": "r²SCAN+D3", "starting_structure": "a measured one from the Crystallography Open Database"}, "values": {"electronic_permittivity": "3.96 (in HSE06, on the structure from r²SCAN+D3)", "static_permittivity": null, "refractive_index": "1.99 (in HSE06, on the structure from r²SCAN+D3)", "birefringence": "0.091 (in HSE06, on the structure from r²SCAN+D3)", "lowest_optical_vibration_at_Γ_in_cm⁻¹": "-11 (in r²SCAN+D3)", "highest_vibration_at_Γ_without_the_longitudinal_shift_in_cm⁻¹": "837 (in r²SCAN+D3)", "highest_vibration_at_Γ_with_the_longitudinal_shift_in_cm⁻¹": 837}, "notes_on_the_results": {"notes": ["Electronic permittivity ε∞, with the ions held: 4.09 along a, 4.07 along b and 3.73 along c, with a mean of 3.96. Well below the gap and above the vibrations, the mean gives a refractive index of 1.990, and the birefringence is 0.091. Light that passes straight through the layers has indices of 2.018 and 2.021, which differ by 0.003.", "Born charges in e, as means over directions, with their range over an element's sites: Bi +4.94, Cu +1.77, Se +2.77, Cl −1.49, O −1.84 to −1.71.", "The static permittivity is too unsure to count as a result. A polar vibration, at 11i cm⁻¹, is too near zero to tell whether the crystal would distort, since for such a vibration a real frequency under 21 cm⁻¹ can't be told from an imaginary one. From the electrons and the real vibrations alone, the static permittivity would be 11.2 along a, 59.8 along b and 8.57 along c, with a mean of 26.5.", "Optical vibrations at Γ, without the longitudinal shift, run from 11i to 837 cm⁻¹, and number 87. The lowest one's kinetic energy is 74% Cl and 25% Cu, and the highest one's 89% O and 11% Se. With the field that a long polar wave brings, the highest frequency in any direction is 837 cm⁻¹.", "By site, the lowest vibration's kinetic energy is 74% Cl and 15% Cu2.", "For comparison, the crystal was relaxed again and calculated wholly in PBEsol, with a U of 7 eV on Cu, without dispersion forces. Its volume there is 1.3% larger. That gives a mean electronic permittivity of 4.87 and no firm static one, with the lowest vibration at 69i cm⁻¹."], "on_the_method": {"caveats": ["The static permittivity is too unsure to count as a result. A polar vibration, at 11i cm⁻¹, is too near zero to tell whether the crystal would distort, since for such a vibration a real frequency under 21 cm⁻¹ can't be told from an imaginary one."]}}, "run_times": {"this_calculation": ["Our DFT code, r²SCAN+D3 finite-difference Γ-point phonons with their ground state, 2 runs (30 atoms, spin-polarised): 20 min (72 k-points) and 61 min (224 k-points) on 16 vCPUs (AMD EPYC).", "Our DFT code, r²SCAN+D3 single point with Berry-phase polarisation, 31 runs (30 atoms, 120 k-points, spin-polarised): 2.1 to 13 min each on 16 vCPUs, summing to 3.2 h.", "Our DFT code, HSE06 single point (30 atoms, 24 k-points, spin-polarised): 74 s on 16 vCPUs (AMD EPYC).", "Our DFT code, HSE06 DFPT permittivity and Born charges with their ground state (30 atoms, 24 k-points, spin-polarised): 30 min on 32 vCPUs (AMD EPYC).", "Our DFT code, PBEsol+U single point, 2 runs (30 atoms, 24 k-points, spin-polarised): 40 to 43 s each on 4 vCPUs.", "Our DFT code, PBEsol+U search for the lowest filling of the orbitals (30 atoms, 8 k-points, spin-polarised, light settings): 2.1 min on 4 vCPUs (AMD EPYC).", "Our DFT code, PBEsol+U relaxation, 2 runs (30 atoms, spin-polarised): 18 s (90 k-points, 2 steps) and 67 s (24 k-points, 8 steps) on 16 vCPUs.", "Our DFT code, PBEsol+U single point with band energies, 3 runs (30 atoms, 90 k-points, spin-polarised): from 14 s (bands at 8 k-points) to 34 s (bands at 7 k-points) on 16 vCPUs, summing to 75 s.", "Our DFT code, PBEsol+U DFPT Γ-point phonons, permittivity and Born charges with their ground state (30 atoms, 36 k-points, 144-point k-mesh for the field's response in a reduced basis, spin-polarised): 37 min on 16 vCPUs (AMD EPYC).", "Together these used 100 vCPU-hours."]}}